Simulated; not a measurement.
{"formula": "PaPuS4", "space_group": "P4/mmm", "property": "magnetic ground state among collinear orders", "method": {"name": "r²SCAN", "program": "dft", "known_error": "On compounds of Ce, Yb and the actinides in our tests, it told rightly whether a magnet has a net moment or is an antiferromagnet in 29 of 41, and gave moments to 30 of 43 that have no magnetic order."}, "notes": ["The moments are spins alone, and a site's is that within a sphere whose radius is about 0.4 of its atom's shortest bond.", "The values with spin–orbit coupling rest on a further run, with no atom moved and the spins started along c. All the others leave it out. A small change in an actinide's spin doesn't show that the coupling matters little.", "The polarisation is averaged over about 0.1 eV.", "Few compounds of Pa have been made, so a missing competing phase is likelier than usual.", "A partly filled 5f shell has several states in r²SCAN, and a calculation can end in one that is up to 0.1 eV per atom above the lowest, with another gap and another ranking of the magnetic orders.", "The moments on plutonium are the spins alone, without the orbital moment, which opposes the spin and is usually as large or larger. The real moments on plutonium, and their order, may be quite different, or they may vanish. With five 5f electrons plutonium's real moment is about 1 μB at most, and with six it is zero, so a larger spin here doesn't mean a larger real moment.", "r²SCAN can give a metal moments that are too large, or that the real one lacks, and can choose the wrong order."], "caution": "Some of these results are doubtful; see the notes after them.", "values": {"magnetic_order": "ferromagnetic", "kind_of_order_is_decided_in_this_method": true, "net_moment_μB_per_formula_unit": 5.0, "magnetisation_T": 0.42, "site_moments_μB": {"Pa": 0.18, "Pu": 4.69, "S": -0.05}, "spin_polarisation_at_fermi_level_percent": 100, "whole_band_gap_of_the_insulating_spin_eV": 1.31, "with_spin_orbit": {"sizes_of_spin_moments_μB": {"Pa": 0.18, "Pu": 4.47}, "net_spin_moment_μB_per_formula_unit": 4.79}, "without_it_on_the_same_k_points": {"sizes_of_spin_moments_μB": {"Pa": 0.18, "Pu": 4.69}, "net_spin_moment_μB_per_formula_unit": 5.0}, "list_of_orders_from_another_structure_or_filling": [{"order": "parallel spins", "energy_meV_per_magnetic_atom": 0}, {"order": "spins opposed in none of the Pu–Pu pairs at 4.59 Å and all at 6.55 Å", "energy_meV_per_magnetic_atom": 8.8}, {"order": "spins opposed in half of the Pu–Pu pairs at 4.59 Å and none at 6.55 Å", "energy_meV_per_magnetic_atom": 12.1}, {"order": "spins opposed in all of the Pu–Pu pairs at 4.59 Å and none at 6.55 Å", "energy_meV_per_magnetic_atom": 12.6}]}, "structure": {"cell": {"a": 4.593, "c": 6.548}, "sites": [["Pa", "1a", 0, 0, 0], ["Pu", "1d", 0.5, 0.5, 0.5], ["S", "4i", 0, 0.5, 0.2408]], "relaxed_in": "r²SCAN", "starting_structure": "a calculated one from the Alexandria database"}, "ground_state": {"method": "r²SCAN", "program": "dft", "energy_above_hull_meV_per_atom": 0}, "notes_on_the_results": {"notes": ["By their coarse meshes of k-points, the list's energies can be several meV off.", "The runs in the list of orders had another structure, spin state or filling of the orbitals than the ground state, so their energies don't measure the coupling of its spins.", "This is the lowest state found from 15 collinear starts. The list's distances and energies, per Pu, are from rougher runs with fewer k-points, on one structure close to the final one. With the two compared states relaxed and with the full k-points, the best other state lies 7.4 meV per Pu higher. The list leaves out further states, from +13.0 up.", "Parallel spins gain 75 meV per Pu on leaving the crystal's symmetry, under which the electrons share a degenerate level's orbitals equally. That comes from filling some of those orbitals rather than others, together with the distortion, and mostly from the filling if the atoms hardly move.", "Spin–orbit coupling, which the search of orders leaves out, splits an f shell's levels by itself, so the real crystal may gain nothing by distorting.", "A distortion to a lower symmetry strains the crystal by up to 0.3%, which is averaged out in the structure that is given.", "It is a half-metal, with its gap in the minority spin. r²SCAN puts the filled 5f levels of protactinium and plutonium too high and the empty ones too low, which can close a gap, and then makes its magnetic order and spin polarisation unreliable.", "Spin–orbit coupling takes the ground state's density of states at the Fermi level from 0.13 to 0.42 per eV per atom."]}}